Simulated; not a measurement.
{"formula": "BiSbTe3", "space_group": "P2/m", "property": "point defect", "of": {"defect": "interstitial Bi"}, "method": {"name": "r²SCAN+rVV10 supercell at one k-point, searched from several starting structures in PBEsol, corrected for its size, and set against HSE06's band edges, with the energies of the states that are stable or nearly so from a larger supercell of 100 atoms", "program": "VASP 6.6.1, with our DFT code for the band edges and the permittivity, and pydefect 0.10.1 for the correction", "known_error": "This sort of defect wasn't checked systematically, but donors' levels deeper than 0.1 eV were 0.4 eV from measured ones on average, and anion vacancies' 0.6 eV; formation energies were 0.5 eV off for Schottky and Frenkel pairs, nearly all in halides, and a like calculation of neutral oxygen vacancies was 0.8 eV off; those tests had no larger supercell."}, "notes": ["The remaining notes are on the crystal's structure and ground state.", "The ground state's two gaps alone don't show whether spin–orbit coupling has inverted the bands.", "Without spin–orbit coupling, the gap in r²SCAN+rVV10 of a compound of Pb, Bi or Po can be far wider than the real one, as it is in PbTe and Bi₂Te₃.", "With spin–orbit coupling a gap in r²SCAN+rVV10 is usually too narrow, unless the bands are inverted, so it needn't be nearer the real one than the gap without."], "caution": "Some of these results are doubtful; see the notes after them.", "values": {"host_band_gap_eV": 0.63, "stable_charges": [3, 1], "further_charges_may_be_stable": true, "transition_levels": [{"charges": "+3/+1", "above_valence_band_eV": 0.51, "below_conduction_band_eV": 0.12}], "formation_energy_with_fermi_level_at_valence_band_top_eV": {"+3": 0.73, "+2": 1.3, "+1": 1.76}, "formation_energy_with_fermi_level_in_mid_gap_eV": 1.68, "growth_for_these_energies": {"favours_the_defect": "most", "chemical_potentials_from_elements_at_0_K_eV": {"Bi": -0.34}, "in_equilibrium_with": ["elemental Sb", "solid Bi₂Te₃ from the Materials Project"]}, "opposite_growth": {"chemical_potentials_from_elements_at_0_K_eV": {"Bi": -0.67}, "in_equilibrium_with": ["elemental Te", "solid BiSb₃Te₆ from the Materials Project"], "adds_to_formation_energy_eV": 0.33}, "capture_of_a_carrier": {"charge_before": 1, "captures": "hole", "zero_phonon_line_eV": 0.46, "relaxation_energy_eV": 0.37, "mean_phonon_energy_meV": 9, "huang_rhys_factor": 41.2, "classical_barrier_to_nonradiative_capture_eV": 0.0, "emission_peak_if_radiative_eV": null, "emission_width_at_300_K_eV": null}}, "structure": {"cell": {"a": 7.521, "b": 4.338, "c": 10.715, "beta": 103.49}, "sites": [["Bi", "2m", 0.3964, 0, 0.1946], ["Sb", "2n", 0.1015, 0.5, 0.8087], ["Te", "1a", 0, 0, 0], ["Te", "1e", 0.5, 0.5, 0], ["Te", "2m", 0.207, 0, 0.6467], ["Te", "2n", 0.2762, 0.5, 0.3593]], "relaxed_in": "r²SCAN+rVV10", "starting_structure": "an ordered model of a disordered alloy, made by putting other elements into a structure from the Materials Project or the Crystallography Open Database and relaxing it with the learned potential PET-OMat"}, "ground_state": {"method": "r²SCAN+rVV10", "program": "our DFT code", "energy_above_hull_meV_per_atom": 0, "magnetic_order": "none"}, "notes_on_the_results": {"notes": ["Charges from +3 to +1 were calculated, in a supercell of 50 atoms whose images lie 11.5 Å apart. There, at one mean-value k-point, away from Γ, VASP relaxed 26 defect structures with PBEsol, and then, with r²SCAN+rVV10, the best at each charge that the defect held. A relaxation stops, often at its first step in the second functional, once it is predicted to gain under 4 meV more in the first or 8 meV in the second, and that gain is counted. One that runs out of steps may have up to 50 meV left. The size correction (after Kumagai and Oba) uses a static permittivity of 23 to 154 by axis, from our DFT code's perturbation theory with r²SCAN. That functional gives this crystal a direct gap of only 0.49 eV, so the permittivity is a rough one, from a coarse k-mesh that avoids the points of high symmetry.", "Aligned by the mean electrostatic potential, HSE06's valence-band top lies 0.14 eV below r²SCAN+rVV10's, and its conduction-band bottom 0.04 eV above r²SCAN+rVV10's, whose gap is 0.46 eV with the supercell's settings. These values leave out spin–orbit coupling, which narrows the ground state's gap by 0.37 eV. Unless it is said below, a deep level stays put while those edges move, so its depth changes by that edge's shift.", "With r²SCAN+rVV10, VASP also relaxed the states that are stable or nearly so in a larger supercell, of 100 atoms whose images lie 15.1 Å apart, and corrected them likewise. That changed their energies by +0.09 eV at +3, +0.08 eV at +2 and +0.15 eV at +1. The results include those changes, while the structures, the relaxation that follows a capture and any other state's energy are the first cell's. Counting from the valence-band top, the first cell alone gave (+3/+1) at 0.48 eV; (+1/0) shallow, under 0.01 eV from the conduction-band bottom by a hydrogen-like model. Not all of that is settled.", "The level (+3/+1) takes more than one electron at once, but there the charge +2 lies 0.05 eV higher, so near that a negative U isn't shown.", "At a charge of +3, it has 6 Te at 3.05 to 3.11 Å and 2 Bi at 3.56 Å. At a charge of +1, it has 1 Sb at 2.97 Å and 5 Te at 3.09 to 3.32 Å, and one Sb atom has moved 2.7 Å away from it.", "From its element at 0 K, whatever else that would form, it costs 0.34 eV less.", "At a charge of +1 the defect can capture a hole from the valence-band top, which frees 0.46 eV. The atoms then move, by 13.7 amu^½ Å in mass-weighted distance, and give 0.37 eV to phonons, so the emission peaks at 0.09 eV. Of that relaxation, 0.09 eV is the correction for the cell's size, mostly for the ions' polarisation beyond it. The motion and its forces are only those within the cell. By the forces that set off that motion, the phonons' mean energy is 9 meV, and so the Huang–Rhys factor is 41. That makes the band 0.14 eV wide at half its height in the cold, and 0.33 eV at 300 K. The two states' parabolas cross 0.00 eV up, which is the classical barrier to capture without light. Any error in HSE06's gap passes into these energies. This capture is at the level (+2/+1), 0.46 eV above the valence-band top and 0.17 eV below the conduction-band bottom. That isn't among the levels above, since the state at a charge of +2 misses being stable by 0.05 eV where it comes nearest. In that state, with one unpaired electron and 53% of the atoms' spin on three Sb, it has 6 Te at 3.05 to 3.27 Å and 1 Sb at 3.54 Å, and one Sb atom has moved 3.2 Å away from it. Stiff modes rule the phonons' mean energy, so the Huang–Rhys factor is a lower bound. By these energies so much of what the capture frees goes to phonons that it would hardly give light, so its peak and width are only for information. In our tests in GaN, this method's emission peaks were 0.15 to 0.9 eV too low.", "No run was made at a negative charge, since the search stops where PBEsol shows no level of the defect's own for more electrons, so such a state isn't ruled out.", "No charge more negative than +1 was calculated. The defect may rearrange again to take more carriers, so which of those are stable isn't known.", "These numbers aren't settled, and are only for information. With the Fermi level at the valence-band top, the formation energy came out at 2.39 eV at a charge of 0. Counted from the valence-band top, the runs put the level (+1/0) at 0.63 eV.", "Each charge's spin was chosen in PBEsol, at a k-point that splits degenerate levels, so a higher one may be the true one. Only its likeliest places were calculated, so a lower one may have been missed. At a charge of +1 it has pushed one Sb so far that it may have taken that atom's site, and left that atom as the interstitial. The two may then cost less apart. Only the nearest neighbours are listed, so longer bonds may be left out."]}, "run_times": {"this_property": ["Our DFT code, r²SCAN single point, 2 runs (10 atoms): 9 s (30 k-points) and 19 s (120 k-points) on 4 vCPUs (AMD EPYC).", "Our DFT code, r²SCAN single point with band energies (10 atoms, 72 k-points, bands at 124 k-points): 15 s on 16 vCPUs (AMD EPYC).", "Our DFT code, r²SCAN single point with band energies, 3 runs (10 atoms): from 14 s (70 k-points, bands at 4 k-points) to 20 s (72 k-points, bands at 33 k-points) on 4 vCPUs (AMD EPYC), summing to 49 s.", "Our DFT code, HSE06 single point with band energies (10 atoms, 50 k-points, bands at 7 k-points): 4.8 min on 16 vCPUs (AMD EPYC).", "Our DFT code, r²SCAN DFPT permittivity and Born charges with their ground state (10 atoms, 30 k-points): 2.0 min on 16 vCPUs (AMD EPYC).", "Our DFT code, r²SCAN DFPT Γ-point phonons with their ground state (10 atoms, 30 k-points): 6.3 min on 16 vCPUs (AMD EPYC).", "pydefect, finite-size charge corrections, 34 runs: 2 to 4 s each on 4 vCPUs, summing to 94 s.", "Its runs, timed or not, include those on the perfect crystal, and any on an element, but not those behind its hull of competing phases."]}}